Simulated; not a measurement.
{"title": "A matched pair for the selective deposition of HfO₂: Hf(NMe₂)₄, with aniline as the inhibitor, on F-covered TiN and on HfO₂", "precursor": "Hf(NMe₂)₄ [tetrakis(dimethylamido)hafnium]", "inhibitor": "aniline", "co-reactant": "H₂O [water]", "series": ["Selective deposition: Hf(NMe₂)₄ [tetrakis(dimethylamido)hafnium], after aniline, on two surfaces. The first is each member in turn, and the second is amorphous HfO₂ with 6.7 OH per nm²"], "method": "Plane-wave PAW DFT, on periodic slabs. Learned potentials quenched any glass and proposed the poses and paths, and r²SCAN+rVV10 refined the lowest, so it gives the structures, bond lengths and charges. The other functionals' energies are single points on those structures, with hybrids only where the slab has a gap. A lower pose or path may exist, and only a few sorts of first reaction were searched. On a layer those were up to three sorts at what is left of the surface, and one attack on the inhibitor.", "known_errors": "Such calculations failed our test of whether they predict a measured selectivity. A kinetic rule, which we fixed beforehand, turned their energies into a call of growth on one surface, on the other, or with no selectivity. It was right for 22 of 50 published cases (44%), where always saying “no selectivity” is right for 25. Of the 25 selective cases it got 6 and had 3 backwards, and it called 9 of the other 25 selective. Where all the functionals agreed it was right for 19 of 38. On 24 further cases it got 11, as does that same guess. This tests the slabs, the energies and that rule together, and says nothing of any one energy's accuracy. The simpler comparisons of rates that are given here weren't tested themselves, and neither they nor the methods' agreement should be read as a forecast of whether or where a film grows. Each surface is one small, ideal patch, which is taken to stay as it is. A rate is that of the most reactive site that was found, however scarce, so a face with few such sites can seem as reactive as one with many. Steps, grain boundaries, dirt, later reactions, the precursor's decomposition in the gas and the growth of nuclei are left out, so a ratio of first steps' rates isn't a film's selectivity. This method's transition states missed our check against measurements: r²SCAN+rVV10 put 18 of 19, mostly of small molecules on silicon and metals, lower against the gas than experiments do, and was off by 0.38 eV on average (76% of their mean size, or 3.7 decades in a rate at 250 °C), and rev-vdW-DF2 by 0.30 eV (59%). A second check judged r²SCAN+rVV10's mean errors by pass marks that we fixed beforehand. Its measurements are mostly of small molecules, and its desorptions mostly of weakly bound ones, near 200 K. The 55 free-energy barriers to desorption from metals were 22% off, mostly too high, which passes, but is no better than guessing one value for all (rev-vdW-DF2 was 30% off, mostly too low, and misses). Without Au and Ag r²SCAN+rVV10's error is 32%, which would miss. The 31 on bare oxides and graphite were 18% off, which passes (rev-vdW-DF2 was 29% off, and misses). The 20 prefactors of desorption were 1.5 decades off, mostly too high, which only just passes, but is no better than guessing one value for all. The 16 free-energy barriers to a first reaction on metals were 26% off, mostly too low, which misses (rev-vdW-DF2 was 26% off, mostly too low, and misses). The 14 free-energy barriers to a layer's decomposition on metals were 51% off, mostly too high, which misses, and is no better than guessing one value for all (rev-vdW-DF2 was 50% off, and misses). The worst was four times too high, in a perfect layer that left its fragments no free site, and 3 more layers gave no value. The 10 chances that a precursor reacts at a collision were 4.2 decades off, too high in 8, which misses, and is no better than guessing one value for all (rev-vdW-DF2 was 4.0 decades off, too high in 8, and misses). About half of those references are our estimates from the dose that saturates a face, whereas the calculation is for its best site. The 12 chances that H₂ or CH₄ reacts at a collision with a metal were 1.6 decades off, too high in 12, which passes (rev-vdW-DF2 was 1.0 decades off, too high in 10, and passes). The 43 full layers' densities were 27% off, which misses. On metals the outcome was right for 42 of 43 molecules that react on heating, and 18 of 27 that leave whole, which misses. Another 5 of its slowest cases hadn't ended. No rate was checked for a precursor of Mo, Ru or Hf, on a native oxide, or for any precursor on a layer.", "definitions": "Energies are electronic ones, in eV, with no zero-point term. A binding energy, a top and a reaction energy count from the surface and the molecule apart, and are negative where they lie lower. A reaction's top is its highest saddle, or what stands in for one, and its products may lie higher still. Its barrier is that top above the whole molecule's bound state, as it's given. No barrier was searched between that state and the gas or a path's start, so the desorption barrier is taken as the binding's size. A reaction's values are those of the site where its path was followed, and its product may lie lower at another. A table of the fastest reaction's rates takes each method's own fastest at each temperature. But on a layer each reaction's way in from the gas was followed too, and gives the top where it's the harder step. A layer's loss counts from the intact layer, with any co-reactant apart. It's that of one of the better-held molecules, so a weaker one may go sooner, and the last ones later. A method that has no value for it is given r²SCAN+rVV10's in the fates. Those and the uptakes are a freshly dosed layer's, before any co-reactant. A star marks what is bound to the surface, and ·H a molecule or ligand that has taken up a hydrogen.", "rates": {"about": "Rates are by transition-state theory, from each named method's energies on r²SCAN+rVV10's structures, with a value for each temperature. The spread is the range of the methods' logarithms. rev-vdW-DF2 and optB88-vdW are close kin, so their agreement shows little. Gases are ideal, with their translation, rigid rotation, symmetry number and spin. Calculated vibrations are r²SCAN+rVV10's harmonic ones, of the whole molecule and of the surface's light atoms that it engages. A small imaginary one counts as real, and any under 50 cm⁻¹ is raised to that. Estimated vibrations come from a rule of ours, which turns a gas's rigid motions into soft vibrations and is fitted to calculated ones, so their prefactors are only typical ones. On 919 calculated states, most of them outside that fit, it misses the free energy's thermal part by 12% on average (about 13-fold in a rate at 280 °C), and by far more with bulky ligands, so it's shifted to match a like calculated state where there is one. For a bulky precursor that is bonded or reacting on an insulator's layer, that shift instead comes from fits of ours to how tightly its structure is held, made on about 4,000 calculated states. With each face left out in turn, they miss those states' thermal part by 5% on average (about threefold in a rate at 250 °C). They're less sure in the most crowded states, and at a top that is no saddle. Every site is taken to cover 0.2 nm², to match the calculated one, to ignore its neighbours and to trap each molecule that strikes it while it's empty. Desorption follows from that by detailed balance. “At once” marks a constant over kT/h, about 10¹³ s⁻¹, where this theory fails and no spread is given. A reaction's rate is how fast an unreacted site is converted for good, if that were its only reaction. A product can fall back until its by-product leaves, or until a further step uses it up, which is assumed to take a second. Only the time that a site spends unreacted is counted, so a rate can exceed that step's. A layer's group that leaves as a molecule counts as lost only once it's in the gas. The rate includes the wait for a molecule, so it can't exceed the collisions, and methods that all reach that limit may still differ on the barrier. Tunnelling, other conformers and a weakly bound molecule's free gliding are left out, so the spread isn't the whole error. These are single steps on an ideal face, and not rates of growth.", "celsius": [150, 250, 350], "pressures_Pa": {"precursor": 10, "inhibitor": 100, "co-reactant": 100}}, "surfaces": {"F-covered TiN": {"is": "TiN(111), with a full layer of F in the places of the next N", "note": "The full, ordered layer is an idealised ending.", "work_function_eV": {"r²SCAN+rVV10": 4.31}}, "HfO₂": {"is": "amorphous HfO₂ with 6.7 OH per nm²", "note": "This is one patch of 1.2 nm² of one glass, whose sites differ from each other and from other patches'.", "slab's_band_edges_from_the_vacuum_eV": {"r²SCAN+rVV10": {"highest_filled": -5.69, "lowest_empty": -1.4}, "HSE06-D3(BJ)": {"highest_filled": -6.39, "lowest_empty": -1.07}}}}, "precursor_on_the_clean_surfaces": {"F-covered TiN": {"cell": "0.93 nm², 108 atoms before the gas, 3×3 k-points and 570 eV", "whole_molecule": {"held_by": "no bond or hydrogen bond, going by distances", "shortest_distances_Å": {"its Hf to the face's F": 3.45}, "bader_charge_of_the_bound_molecule_e": 0.08, "binding_energy_eV": {"r²SCAN+rVV10": -0.71, "rev-vdW-DF2": -0.55, "optB88-vdW": -0.93, "spread": "0.38 eV (54%)"}, "vibrations": "calculated", "desorption": {"log10_rate_constant_per_second": {"r²SCAN+rVV10": [12.6, "at once", "at once"], "rev-vdW-DF2": ["at once", "at once", "at once"], "optB88-vdW": [10.0, 11.9, "at once"]}}}, "fastest_reaction_by_r²SCAN+rVV10_at_250_C": {"equation": "F* + Hf(NMe₂)₄ → NMe₂* + HfF(NMe₂)₃", "doubts": ["Some of these results are doubtful; see the notes after them."], "sort": "a swap of its NMe₂ for the face's F", "lengths_at_its_top_Å": {"Hf–N, parting": 3.3, "Hf–F, forming": 2.01, "N–Ti, forming": 2.06}, "desorption_barrier_of_the_by_product_eV": "The products lie under 0.1 eV higher apart than where the path ended, which may be a strained state.", "vibrations": "calculated", "notes_on_the_results": {"doubts": ["Its saddle is very loose, or another motion's.", "On its path the molecule comes near its periodic image, so the values include that contact."]}}}, "HfO₂": {"cell": "1.19 nm², 105 atoms before the gas, 1×1 k-points and 540 eV", "doubts": ["Some of these results are doubtful; see the notes after them."], "whole_molecule": {"held_by": "1 bond between its Hf and the face's O, 1 bond between its N and the face's Hf and 1 hydrogen bond between its N and the face's H", "shortest_distances_Å": {"its Hf to the face's O": 2.13, "its N to the face's Hf": 2.33, "its N to the face's H": 1.88}, "its_most_stretched_bond": "Hf–N, by 11%", "bader_charge_of_the_bound_molecule_e": 0.07, "binding_energy_eV": {"r²SCAN+rVV10": -2.19, "rev-vdW-DF2": -1.83, "optB88-vdW": -2.14, "HSE06-D3(BJ)": -2.18, "ωB97M-V": -2.24, "spread": "0.41 eV (19%)"}, "vibrations": "calculated", "desorption": {"log10_rate_constant_per_second": {"r²SCAN+rVV10": [-2.5, 2.2, 5.5], "rev-vdW-DF2": [5.7, 8.3], "optB88-vdW": [-1.9, 2.7, 5.9], "HSE06-D3(BJ)": [-2.4, 2.3, 5.5], "ωB97M-V": [-3.2, 5.0]}}}, "fastest_reaction_by_r²SCAN+rVV10_at_250_C": {"equation": "O–H* + Hf(NMe₂)₄ → O–Hf(NMe₂)₃* + HNMe₂", "doubts": ["Some of these results are doubtful; see the notes after them."], "sort": "exchange of its NMe₂ with the face's O–H", "lengths_at_its_top_Å": {"O–H, parting": 1.1, "Hf–O, forming": 2.56}, "desorption_barrier_of_the_by_product_eV": {"r²SCAN+rVV10": 1.08, "rev-vdW-DF2": 0.94, "optB88-vdW": 1.08, "HSE06-D3(BJ)": 0.92, "ωB97M-V": 1.17, "spread": "0.25 eV (23%)"}, "vibrations": "calculated and estimated", "notes_on_the_results": {"doubts": ["Another proposed path, which might be lower, came to nothing in DFT."]}}, "other_reactions": [{"equation": "Hf(NMe₂)₄ → HfC₈H₂₄N₄(H)*, with what it took from the face in brackets", "no_result": "DFT followed it, but its top, its product or its rate was unsound, so its values are left out. As calculated it wasn't clearly faster than those that are given, though it might be."}, {"equation": "Hf(NMe₂)₄ → Hf(NMe₂)₃* + NMe₂*", "no_result": "DFT followed it, but its top, its product or its rate was unsound, so its values are left out. As calculated it wasn't clearly faster than those that are given, though it might be."}], "notes_on_the_results": {"doubts": ["The face has rearranged under the bound molecule, in that 1 of its Hf–O bonds parted. The binding includes that, and no barrier to it was searched for."]}}}, "inhibitor_on_the_clean_surfaces": {"F-covered TiN": {"cell": "0.93 nm², 108 atoms before the gas, 3×3 k-points and 570 eV", "whole_molecule": {"held_by": "no bond or hydrogen bond, going by distances", "shortest_distances_Å": {"its H to the face's F": 2.61}, "bader_charge_of_the_bound_molecule_e": 0.06, "binding_energy_eV": {"r²SCAN+rVV10": -0.57, "rev-vdW-DF2": -0.44, "optB88-vdW": -0.65, "spread": "0.21 eV (37%)"}, "vibrations": "calculated", "desorption": {"log10_prefactor_per_second_at_250_C": 16.6, "log10_rate_constant_per_second": {"r²SCAN+rVV10": [11.1, 12.2, 12.9], "rev-vdW-DF2": [12.6, "at once", "at once"], "optB88-vdW": [10.1, 11.4, 12.2], "spread": [2.5, null, null]}}}, "fastest_reaction_by_r²SCAN+rVV10_at_250_C": {"equation": "F* + aniline → NHPh* + HF", "sort": "condensation of its N–H with the face's F", "lengths_at_its_top_Å": {"H–F, forming": 1.0, "N–Ti, forming": 2.22}, "reaction_energy_with_the_by_product_in_the_gas_eV": {"r²SCAN+rVV10": 1.2, "rev-vdW-DF2": 1.22, "optB88-vdW": 1.13, "spread": "0.09 eV (8%)"}, "desorption_barrier_of_the_by_product_eV": {"r²SCAN+rVV10": 0.28, "rev-vdW-DF2": 0.22, "optB88-vdW": 0.25, "spread": "0.06 eV (21%)"}, "vibrations": "calculated", "log10_prefactor_per_second_at_250_C": 11.4}}, "HfO₂": {"cell": "1.19 nm², 105 atoms before the gas, 1×1 k-points and 540 eV", "whole_molecule": {"held_by": "1 bond between its N and the face's Hf and 1 hydrogen bond between its H and the face's O", "shortest_distances_Å": {"its N to the face's Hf": 2.45, "its H to the face's O": 1.93}, "bader_charge_of_the_bound_molecule_e": 0.05, "binding_energy_eV": {"r²SCAN+rVV10": -1.4, "rev-vdW-DF2": -1.18, "optB88-vdW": -1.42, "HSE06-D3(BJ)": -1.54}, "vibrations": "calculated", "desorption": {"log10_prefactor_per_second_at_250_C": 18.3, "log10_rate_constant_per_second": {"r²SCAN+rVV10": [3.1, 6.0, 8.0], "rev-vdW-DF2": [5.7, 8.1, 9.7], "optB88-vdW": [2.8, 5.8, 7.8], "HSE06-D3(BJ)": [1.4, 4.7, 6.9], "ωB97M-V": [1.9, 5.1, 7.2], "spread": [3.4, 2.8]}}}, "fastest_reaction_by_r²SCAN+rVV10_at_250_C": {"equation": "OH* + aniline → NHPh* + H₂O", "sort": "condensation of its N–H with the face's O–H group", "lengths_at_its_top_Å": {"N–H, parting": 1.44, "H–O, forming": 1.11, "Hf–N, forming": 2.28}, "reaction_energy_with_the_by_product_in_the_gas_eV": {"r²SCAN+rVV10": 0.28, "rev-vdW-DF2": 0.39, "optB88-vdW": 0.29, "HSE06-D3(BJ)": 0.1, "ωB97M-V": 0.25, "spread": "0.29 eV (104%)"}, "desorption_barrier_of_the_by_product_eV": {"r²SCAN+rVV10": 0.63, "rev-vdW-DF2": 0.58, "optB88-vdW": 0.65, "HSE06-D3(BJ)": 0.58, "ωB97M-V": 0.6, "spread": "0.07 eV (11%)"}, "vibrations": "calculated", "log10_prefactor_per_second_at_250_C": 13.2}, "other_reactions": [{"equation": "aniline → aniline*, which only swaps a proton with the face", "doubts": ["Some of these results are doubtful; see the notes after them."], "r²SCAN+rVV10": {"reaction_energy_eV": -1.37}, "notes_on_the_results": {"doubts": ["At 250 °C its product mostly falls back.", "Its saddle is very loose, or another motion's.", "Bonds other than its own changed too, and the energies include that.", "Its product is the whole molecule again, so its energy is no scission's, and its rate is only that of the swap."]}}]}}, "inhibitor_layers": {"F-covered TiN": {"no_layer": "No layer was built, since by r²SCAN+rVV10 the whole molecule leaves within a second even at 100 °C, and no reaction that was found would leave a lasting product within an hour at 1 kPa and up to 400 °C."}, "HfO₂": {"form": "a layer of C₆H₆N from aniline, held by N–Hf bonds, in place of some of the face's OH (aniline + OH* → C₆H₆N* + H₂O)", "molecules_in_the_cell": 5, "molecules_per_nm2": 4.2, "height_Å": 4.2, "bonds_to_the_face": {"N–Hf": {"for_each_molecule": 1.6, "mean_Å": 2.26}}, "share_of_the_face_hidden_from_above": 0.95, "widest_opening_from_above_Å": 1.2, "widest_opening_with_one_missing_Å": 2.3, "face's_protons_left_in_the_cell": {"O–H": 3}, "energy_of_adding_the_first_eV": {"r²SCAN+rVV10": 0.23, "rev-vdW-DF2": 0.34, "optB88-vdW": 0.24, "HSE06-D3(BJ)": 0.04, "ωB97M-V": 0.19, "spread": "0.30 eV (130%)"}, "loss_by_heat": {"equation": "C₆H₆N* + H* → aniline", "doubts": ["Some of these results are doubtful; see the notes after them."], "reaction_energy_with_the_by_product_in_the_gas_eV": {"r²SCAN+rVV10": 1.11, "rev-vdW-DF2": 0.84, "optB88-vdW": 1.06, "HSE06-D3(BJ)": 1.26, "ωB97M-V": 1.13, "spread": "0.42 eV (38%)"}, "vibrations": "calculated and estimated", "log10_rate_per_molecule_per_second": {"r²SCAN+rVV10": [4.8, 6.9], "rev-vdW-DF2": [6.7, 8.0], "optB88-vdW": [0.9, 4.2, 6.4], "HSE06-D3(BJ)": [0.2, 3.6, 5.9], "ωB97M-V": [0.3, 3.7, 6.0]}, "notes_on_the_results": {"doubts": ["A stretch of its way has no located saddle, and a higher one may lie there.", "Its top has no imaginary vibration among the atoms that were moved, so it's very flat, or needs more of the face to move.", "The layer is crowded, in that its weakest molecule gains 0.5 eV less than a lone one in r²SCAN+rVV10. Any one molecule's loss can relieve that, so a fast loss may only thin the layer."]}}, "loss_by_H₂O": {"equation": "C₆H₆N* + H₂O → aniline + OH*", "doubts": ["Some of these results are doubtful; see the notes after them."], "reaction_energy_with_the_by_product_in_the_gas_eV": {"r²SCAN+rVV10": -0.2, "rev-vdW-DF2": -0.23, "optB88-vdW": -0.03, "HSE06-D3(BJ)": 0.04, "ωB97M-V": -0.04, "spread": "0.27 eV (135%)"}, "vibrations": "calculated", "log10_rate_per_molecule_per_second": {"r²SCAN+rVV10": [4.2, 4.4, 4.0], "rev-vdW-DF2": [3.8, 3.4, 3.1], "optB88-vdW": [4.4, 4.0, 3.7], "HSE06-D3(BJ)": [3.1, 2.9, 2.7], "ωB97M-V": [3.3, 3.4, 3.1]}, "notes_on_the_results": {"doubts": ["A stretch of its way has no located saddle, and a higher one may lie there.", "One of its bonds parts where no saddle was located, so its saddle is that of another stage.", "The layer is crowded, in that its weakest molecule gains 0.5 eV less than a lone one in r²SCAN+rVV10. Any one molecule's loss can relieve that, so a fast loss may only thin the layer."]}}, "notes_on_the_results": {"doubts": ["At 200 °C, with the inhibitor at 100 Pa and what it gives off at 0.1 Pa, this layer's free energy is about 1.2 eV a cell above that of the clean face, by r²SCAN+rVV10 and a lone molecule's thermal terms. So it would fill only with more of the inhibitor, or less of that gas."]}}}, "comparison": {"about": "These are calculated steps on ideal slabs, and no forecast of whether or where a film grows, even where the methods agree. A rule that we built on such steps called 22 of 50 published cases of selective deposition rightly (44%), where always saying “no selectivity” gets 25. What follows comes from the same states as the rates above. The precursor's uptake is how often an empty site gains it for at least a second. Where the bound molecule stays that long, every collision is assumed to count, less any that a calculated saddle before that state turns back. Otherwise it's the collisions times the chance of its likeliest reaction that leaves its central atom there. It has a range where a product can fall back or carry that atom off, or where the whole molecule, if it ignored its neighbours, would fill most sites but leaves within a second, as the further step that uses that state up takes a second or no time. Where r²SCAN+rVV10 has a by-product leave within that second, its calculated exit is the further step, and gives no range. By our own criterion the inhibitor stays where a lone molecule takes the layer's form within 100 s at 100 Pa, and then can't return to the gas within a second. A form that loses an H to a metal, or an acidic one to a bare metallic nitride's N or a metal's adsorbed O (whose hop to the metal is assumed), stays instead unless it's over 0.2 eV uphill in free energy, with that H adsorbed or gone as H₂ at 0.1 Pa, and always where we lack the H's energy. The layer is then taken to be complete, unless heat removes one of its molecules, or takes one over the top of a scission on a metal (other than a β hydrogen's), within a second, which may only thin it, and the precursor then has no rate. Nor has it where a form that wouldn't last crosses such a top, or loses one of two fragments other than H, sooner than it returns to the gas. Otherwise, where no form stays the surface is taken to be clean, though a few molecules may still break there, and where only another form does, whose layer wasn't calculated, the precursor has no rate. A layer is full by our own cut-off on what a further molecule gains, and a missing molecule's site is as it was before the inhibitor came. Further bonds, cross-links and reactions of a molecule's leftover ligands are left out, and only a few sorts of loss were searched. A form that has given off a by-product is assumed not to return, though on a hydroxylated oxide it might, by taking a neighbouring OH's proton.", "the_inhibitor's_fate": {"F-covered TiN": {"r²SCAN+rVV10": ["reacts too slowly to stay", "reacts too slowly to stay", "reacts too slowly to stay"], "rev-vdW-DF2": ["reacts too slowly to stay", "reacts too slowly to stay", "reacts too slowly to stay"], "optB88-vdW": ["reacts too slowly to stay", "reacts too slowly to stay", "reacts too slowly to stay"]}, "HfO₂": {"r²SCAN+rVV10": ["thins or decomposes", "thins or decomposes", "thins or decomposes"], "rev-vdW-DF2": ["thins or decomposes", "thins or decomposes", "thins or decomposes"], "optB88-vdW": ["thins or decomposes", "thins or decomposes", "thins or decomposes"], "HSE06-D3(BJ)": ["thins or decomposes", "thins or decomposes", "thins or decomposes"], "ωB97M-V": ["reacts too slowly to stay", "thins or decomposes", "thins or decomposes"]}}, "at_250_C": {"the inhibitor": "By r²SCAN+rVV10, on F-covered TiN the inhibitor reacts too slowly to stay, and on HfO₂ it thins or decomposes. On HfO₂ heat removes a better-held molecule of the layer in very roughly 10^-5 s (C₆H₆N* + H* → aniline, +1.1 eV). What that leaves can differ from the calculated gap. On HfO₂ H₂O removes a better-held molecule of the layer in very roughly 10^-4 s (C₆H₆N* + H₂O → aniline + OH*, -0.2 eV). What that leaves can differ from the calculated gap.", "without the inhibitor": "By r²SCAN+rVV10, on F-covered TiN the precursor soon desorbs, and has no reaction, as far as our few DFT runs show, that leaves its central atom there. On HfO₂ the precursor is taken up by reacting (O–H* + Hf(NMe₂)₄ → O–Hf(NMe₂)₃* + HNMe₂), at about 10^4 s⁻¹."}}, "run_times": {"about": "Measured hours of all the calculations that this pair draws on, most of which other records share. A card is a GPU.", "programs": ["dft", "dft", "PET-MAD-S 1.6.0", "dft-python", "simple-dftd3 1.7"], "r²SCAN+rVV10": {"core_hours": 1480.34}, "rev-vdW-DF2": {"core_hours": 77.29}, "optB88-vdW": {"core_hours": 67.62}, "HSE06-D3(BJ)": {"core_hours": 34.07, "card_hours": 0.3}, "ωB97M-V": {"core_hours": 98.83, "card_hours": 0.68}, "searches, and other runs": {"core_hours": 513.82, "card_hours": 0.3}}}